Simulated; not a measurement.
{"formula": "Ni3TeO6", "space_group": "R3", "property": "refractive index and optical absorption", "method": {"name": "r²SCAN+U by independent particles, moved to HSE06's gap, without excitons, local fields, phonons or spin–orbit coupling", "program": "dft", "known_error": "We have no test on magnets, and in our tests on 54 other crystals with direct gaps over 1.2 eV, it missed the refractive index measured below the gap by 3% on average."}, "notes": ["In a magnet one shift for all transitions is crude, and those within an ion's own shell, which colour many such crystals, are missing. If p, d or f levels of Te form a band edge, spin–orbit coupling mixes them, which can brighten a weak or forbidden transition, though not one that parity forbids.", "The onsets share the error of HSE06's gap. In our tests on 44 magnetic insulators of 3d metals, HSE06 missed the measured gap, mostly an edge of absorption, by 0.7 eV on average, and was usually too wide.", "The remaining notes are on the crystal's structure and ground state.", "In our tests on oxides of divalent Mn or Ni, the gap in r²SCAN with a U was mostly too narrow, by up to 1.8 eV.", "r²SCAN+U can choose the wrong magnetic order, or give one to a crystal that really has none."], "caution": "The crystal's structure or ground state is in some doubt; see the notes after the results.", "values": {"refractive_index_at_long_wavelengths": 2.06, "electronic_permittivity": 4.22, "refractive_index_at_589_nm": 2.11, "birefringence_at_long_wavelengths": 0.004, "birefringence_at_589_nm": 0.001, "abbe_number": 27, "onset_of_direct_absorption_at_1_per_μm_eV": 4.06, "onset_above_band_gap_eV": 0.69, "onset_of_direct_absorption_at_10_per_μm_eV": 4.6, "direct_absorption_at_589_nm_per_μm": 0, "efficiency_of_an_ideal_solar_cell_0.5_μm_thick_by_direct_absorption_percent": 0.3}, "structure": {"cell": {"a": 5.117, "c": 13.805}, "sites": [["Ni", "3a", 0, 0, 0], ["Ni", "3a", 0, 0, 0.2025], ["Ni", "3a", 0, 0, 0.4933], ["Te", "3a", 0, 0, 0.694], ["O", "9b", 0.0308, 0.6916, 0.764], ["O", "9b", 0.0405, 0.3706, 0.2694]], "relaxed_in": "r²SCAN+U (U = 2.4 eV on Ni)", "starting_structure": "a measured one from the Crystallography Open Database"}, "measured": ["The measured optical gap is about 2.6 eV, the onset of strong interband transitions, at 4.2 and 300 K, from optical transmittance, on a single crystal, taken here to be of the form with space group R3 (Yokosuk et al., Physical Review Letters, 2016).", "A measured optical gap includes the effect of vibrations, which usually narrow it, by as much as 1 eV in the widest gaps. The exciton's binding lowers it too, and only some calculations include that. It can lie above a calculated one where the gap is indirect or forbidden, or where it is read from a Tauc plot, which depends on the kind of transition that is assumed."], "ground_state": {"method": "r²SCAN+U", "program": "dft", "energy_above_hull_meV_per_atom": 0, "magnetic_order": "antiferromagnetic"}, "notes_on_the_results": {"notes": ["Every transition is moved up by 1.00 eV, which makes the least direct gap 3.45 eV, as in HSE06. The band gap in HSE06 is 3.37 eV, and without phonons nothing is absorbed between the two.", "The transition across r²SCAN+U's least direct gap is weak: its Kane energy 2|p|²/m is 0.07 eV, as a mean over polarisations (0.11 across c and 0.00 along c). That is summed over the 2 transitions within about 0.03 eV of the lowest. The first transition at that point whose mean Kane energy is 1 eV or more lies 0.75 eV higher.", "Direct absorption that is under 1 per μm, but can still matter in a thick piece, begins at the least direct gap of 3.45 eV.", "The polarisations' onsets lie close together: their spread, from where one reaches 1 per μm to where all do, is 0.07 eV.", "Up to 10 eV, the mean ε₂, smoothed, has peaks of 4.1 at 6.0 eV and 3.4 at 6.7 eV.", "The remaining notes are on the crystal's structure and ground state.", "Learned potentials relaxed some other structures of this formula and put them higher, and DFT didn't calculate them, so one may still be lower."]}, "run_times": {"this_property": ["HSE06 single point with band energies (20 atoms, 32 k-points, bands at 1 k-point, spin-polarised): 99 s on 16 vCPUs (AMD EPYC).", "r²SCAN+U single point with independent-particle optics, 2 runs (20 atoms, 256 k-points, spin-polarised): 43 s (1 k-point for the optics, 57 empty bands) and 37 min (81 empty bands) on 16 vCPUs.", "Together these used 11 vCPU-hours."]}}